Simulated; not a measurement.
{"formula": "Th3NpN6", "space_group": "R-3", "property": "magnetic ground state among collinear orders", "method": {"name": "r²SCAN", "program": "dft", "known_error": "On compounds of Ce, Yb and the actinides in our tests, it told rightly whether a magnet has a net moment or is an antiferromagnet in 29 of 41, and gave moments to 30 of 43 that have no magnetic order."}, "notes": ["The moments are spins alone, and a site's is that within a sphere whose radius is about 0.4 of its atom's shortest bond.", "A label such as Np1 counts that element's sites, in the structure's order.", "The values with spin–orbit coupling rest on a further run, with no atom moved and the spins started along c. All the others leave it out. A small change in an actinide's spin doesn't show that the coupling matters little.", "A partly filled 5f shell has several states in r²SCAN, and a calculation can end in one that is up to 0.1 eV per atom above the lowest, with another gap and another ranking of the magnetic orders.", "The moments on neptunium are the spins alone, without the orbital moment, which opposes the spin and is usually as large or larger. The real moments on neptunium, and their order, may be quite different, or they may vanish.", "r²SCAN puts the filled 5f levels of neptunium too high and the empty ones too low, so the real gap may be much wider than r²SCAN's.", "With spin–orbit coupling a gap in r²SCAN is usually too narrow, so it needn't be nearer the real one than the gap without."], "caution": "Some of these results are doubtful; see the notes after them.", "values": {"magnetic_order": "ferrimagnetic", "kind_of_order_is_decided_in_this_method": false, "net_moment_μB_per_formula_unit": 0.0, "site_moments_μB": {"Np1": 1.14, "Np2": -1.19, "N1": -0.05, "N2": 0.05}, "with_spin_orbit": {"sizes_of_spin_moments_μB": {"Np": 1.06}}, "without_it_on_the_same_k_points": {"sizes_of_spin_moments_μB": {"Np": 1.17}}, "list_of_orders": [{"order": "the ground state's order (spins opposed in all of the Np1–Np2 pairs at 5.84 Å, all at 6.12 Å and none of the Np1–Np1 pairs at 6.99 Å)", "energy_meV_per_magnetic_atom": -2.1}, {"order": "spins opposed in none of the Np1–Np2 pairs at 5.84 Å, 2/3 at 6.12 Å and 2/3 of the Np1–Np1 pairs at 6.99 Å", "energy_meV_per_magnetic_atom": -2.0}, {"order": "spins opposed in half of the Np1–Np2 pairs at 5.84 Å, half at 6.12 Å and all of the Np1–Np1 pairs at 6.99 Å", "energy_meV_per_magnetic_atom": -1.1}, {"order": "parallel spins", "energy_meV_per_magnetic_atom": 0}]}, "structure": {"cell": {"a": 10.056, "c": 11.686}, "sites": [["Th", "18f", 0.0377, 0.2661, 0.2103], ["Np", "3a", 0, 0, 0], ["Np", "3b", 0, 0, 0.5], ["N", "18f", 0.026, 0.179, 0.8813], ["N", "18f", 0.0332, 0.2062, 0.4092]], "relaxed_in": "r²SCAN", "starting_structure": "a calculated one from the Alexandria database"}, "ground_state": {"method": "r²SCAN", "program": "dft", "energy_above_hull_meV_per_atom": 0}, "notes_on_the_results": {"notes": ["By their coarse meshes of k-points, the list's energies can be several meV off.", "The magnetic order is undecided, since the lowest states are too close to rank with confidence. One of them has a net moment of 0.5 μB per formula unit, and the values are for another. Spins are opposed in all of the Np1–Np2 pairs at 5.84 Å and in all at 6.12 Å.", "This is the lowest state found from eight collinear starts. The list's distances and energies, per Np, are from rougher runs with fewer k-points, on the structure relaxed from parallel spins. With the full k-points, and relaxed only where that promised a gain, this state lies 2.1 meV per Np below parallel spins. Relaxing this order promised next to no gain, so its structure is the one to which the parallel start relaxed. The list leaves out further states, from −1.1 up."]}}